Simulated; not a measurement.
{"formula": "FeRuP4", "space_group": "P2/m", "property": "band gap", "method": {"name": "HSE06, without phonons or spin–orbit coupling, but for the values that name the coupling", "program": "our DFT code", "known_error": "In our tests on eight compounds of Cr, Fe, Co or Ni without moments, HSE06's gap was always wider than the measured one, by 0.5 to 2.3 eV, about as much as it lay above plain r²SCAN's."}, "notes": ["If this gap lies between the filled and the empty d levels of Fe, HSE06 may overstate it, since in pyrite it sets such levels over 1 eV farther apart than GW does (Zhang and Jiang, 2021, Front. Chem. 9, 747972).", "HSE06's band edges were sought on its k-mesh, at points where the ground state's bands lie at or near their edges, and where its own levels pointed to a narrower gap. So a place that symmetry doesn't fix is usually taken from those bands, and is only rough.", "Coordinates of k are in the reciprocal axes of the conventional cell.", "The remaining notes are on the crystal's structure and ground state.", "r²SCAN puts the magnetic metals Cr, Fe and Co too low in energy beside many of their compounds, so one that has been made can seem unstable, most of all where that element is among its competing phases."], "structure": {"cell": {"a": 5.023, "b": 2.82, "c": 5.771, "beta": 90.04}, "sites": [["Fe", "1a", 0, 0, 0], ["Ru", "1h", 0.5, 0.5, 0.5], ["P", "2m", 0.1584, 0, 0.6349], ["P", "2n", 0.3247, 0.5, 0.1221]], "relaxed_in": "r²SCAN", "starting_structure": "a calculated one from the Open Quantum Materials Database"}, "values": {"band_gap_eV": 1.13, "gap_type": "indirect", "valence_top_at": "near k = (0.5, 0.14, 0.5)", "conduction_bottom_at": "near k = (0, 0.2, 0)", "least_direct_gap_eV": 1.72, "least_direct_gap_at": "zone-boundary point k = (0, 0.5, 0.5)", "band_gap_with_spin_orbit_eV": 1.14}, "ground_state": {"method": "r²SCAN", "program": "our DFT code", "energy_above_hull_meV_per_atom": 22, "band_gap_eV": 0.48, "magnetic_order": "none"}, "repeats": [{"of": "relaxation and ground state", "report": ["VASP relaxed FeRuP₄ again in r²SCAN, from our DFT code's structure but with its own starting spins, with VASP's own PAW files and energies of the elements. Our DFT code's values are in brackets.", "It has space group P2/m, with a = 5.021 Å (5.023 Å), b = 2.820 Å (2.820 Å), c = 5.769 Å (5.771 Å), β = 90.04° (90.04°), and no atom shifted by more than 0.001 Å within the cell.", "Formation energy: −0.536 eV per atom (−0.540).", "Volume: 13.61 Å³ per atom (13.63).", "Gap in HSE06: 1.13 eV (1.13).", "Gap in r²SCAN: 0.49 eV (0.48).", "For the gap, VASP ran HSE06 on a coarse k-mesh. Its gap is corrected by the change in our DFT code's from that mesh to the ground state's, which is under 0.01 eV."], "run_times": {"this_calculation": ["The learned potential PET-OMat, finite-difference Hessian to precondition DFT's relaxation (6 atoms): 8 s on 4 vCPUs (AMD EPYC).", "Our DFT code, HSE06 single point with band energies (6 atoms, 45 k-points, bands at 3 k-points): 12 s on 16 vCPUs (AMD EPYC)."]}}, {"of": "a study of the band edges with spin–orbit coupling", "report": ["VASP calculated the crystal again in r²SCAN with spin–orbit coupling, self-consistently and with no atom moved. VASP's levels were taken at the k-points of our DFT code's edges. The bands without the coupling are our DFT code's.", "Band gap with the coupling: 0.49 eV, indirect, from the zone-boundary point k = (0.5, 0.5, −0.5) to a point near k = (0, 0.25, 0). Here k is in the reciprocal axes of the conventional cell.", "Without the coupling, neither edge is a threefold level that lies clear of the other bands, so no split-off energy is given.", "The crystal has an inversion, which with time reversal keeps every level twofold, so no band's spins are split."]}], "notes_on_the_results": {"notes": ["The gap with spin–orbit coupling is HSE06's, plus the 0.01 eV that the coupling adds to the gap in r²SCAN on this structure."]}, "run_times": {"this_property": ["Our DFT code, HSE06 single point with band energies (6 atoms, 200 k-points, bands at 10 k-points): 22 s on 16 vCPUs (AMD EPYC).", "Our DFT code, r²SCAN+SOC single point with band energies (6 atoms, 168 k-points, with a search for the band edges over many further k-points): 9 s on 16 vCPUs (AMD EPYC).", "Together these used 8.3 vCPU-minutes.", "Of these, the runs added for a study of the band edges with spin–orbit coupling (methods run: r²SCAN+SOC) used 2.4 vCPU-minutes.", "A calculation may also rest on runs that weren't added for it."]}}